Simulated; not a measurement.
{"formula": "MnPd4Au4", "space_group": "I4/mmm", "property": "Bader charges", "method": {"name": "r²SCAN, with Bader's analysis of the density", "program": "our DFT code", "known_error": "In our tests on over 100 crystals, our DFT code's and VASP's mean charges of an element differed by 0.01 e in the median, and by about 0.3 e at most, in perchlorates, where our DFT code's match a calculation with all the electrons."}, "notes": ["A Bader charge is not an oxidation state: in a salt it's usually smaller, and in an alloy it also counts how the atoms share the space.", "Our own script averages the atoms' charges, and gives any maximum of the density on a bond between two like atoms of a non-metal or metalloid to those atoms.", "Electrons between the atoms, as in an electride, count as an atom's unless the density has a maximum there.", "The values leave out spin–orbit coupling.", "The remaining notes are on the crystal's structure and ground state.", "r²SCAN can give a metal moments that are too large, or that the real one lacks, and can choose the wrong order."], "values": {"mean_charges_e": {"Mn": 1.05, "Pd": -0.09, "Au": -0.18}, "mean_basin_volumes_Å3": {"Mn": 10.8, "Pd": 15.7, "Au": 17.7}}, "structure": {"cell": {"a": 8.529, "c": 3.963}, "sites": [["Mn", "2a", 0, 0, 0], ["Pd", "8h", 0.3366, 0.3366, 0], ["Au", "8i", 0.3268, 0, 0]], "relaxed_in": "r²SCAN", "starting_structure": "a calculated one from the Alexandria database"}, "ground_state": {"method": "r²SCAN", "program": "our DFT code", "energy_above_hull_meV_per_atom": 4, "magnetic_order": "ferromagnetic"}, "run_times": {"this_property": ["Our DFT code, r²SCAN single point with Bader charges (9 atoms, 648 k-points, spin-polarised): 78 s on 4 vCPUs (AMD EPYC)."]}}